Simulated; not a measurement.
{"fragment": "cyclo[CCCHCHCHCH]", "formula": "C6H4", "face": "C54-TiSi₂(131)", "about": "Part of a network of reactions for the thermal atomic layer deposition of TiSi2 on itself. The slab was cut from the crystal at rev-vdW-DF2's lattice (a = 4.805, b = 8.267, c = 8.541 Å), and is 7.5 Å thick, with its lowest 50% of atoms held and Si and Ti outermost. In rev-vdW-DF2 its surface energy is 10% above that of the lowest face that was tried, (111), at chemical potentials midway between those of the film's equilibria with its two neighbouring solids. In rev-vdW-DF2's tests of this slab with Cl, CO and an adatom, a finer k-mesh than the energies' moved an energy of adsorption by up to 0.01 eV (0.8%), a wider cell (where the site was the same) by 0.008 eV (0.5%), and more held layers by 0.01 eV (0.7%), where the percentages are of those energies' mean size. By rev-vdW-DF2's static energies this ending would take up more Si even at the film's Si-poor limit, so a lone fragment here binds to a face that would probably be partly covered. The film is taken to be this form of the crystal, though it may grow in another, or be amorphous.", "method": "Plane-wave PAW DFT. rev-vdW-DF2 made the structures and vibrations, from starts that learned potentials proposed, and r²SCAN+rVV10, optB88-vdW and RPBE are single points on those structures. optB88-vdW is close kin to rev-vdW-DF2, so their agreement shows little, and RPBE has no dispersion, so it binds large fragments too weakly. A star marks what is adsorbed. Each fragment is alone in its cell on a clean face, where a film that grows is crowded and rough. Energies are electronic, with no zero-point energy unless they say so. The slab is Ti24Si48, with its lowest 36 atoms held, in a cell of 1.11 nm² by 25 Å, with a dipole correction. Its k-mesh is 2×2 shifted for structures and 3×3 shifted for energies, which are extrapolated from a Gaussian smearing of 0.2 eV. Each energy had a search for lower electronic states. rev-vdW-DF2's also tested for a magnet, and the other methods have spin only where it found one. Free molecules and solids were relaxed in rev-vdW-DF2 too, in cells and meshes of their own, and each method has one cutoff for them and the slab. Atoms count as bonded within 1.22 times the sum of their covalent radii plus 0.1 Å, and hollows of different stacking aren't told apart. Wavenumbers are with the slab held still, so by the reduced mass the stretch of a bond to one of its atoms is too low, by up to about half where that atom is much the lighter.", "search": "The learned potential PET-MAD relaxed 112 starts, which were made by docking it at random sites. It then tried 96 changes to the lowest. Another learned potential relaxed 144 more starts. DFT relaxed 4 of the proposed structures.", "known_errors": ["Against 9 binding energies of H, O and small molecules on Ru, Rh and Ir, derived from measurements, the mean absolute error was 0.33 eV (29% of the mean size) in rev-vdW-DF2, 0.49 (43%) in r²SCAN+rVV10, 0.33 (29%) in optB88-vdW and 0.29 (25%) in RPBE. In rev-vdW-DF2, all of them were too strong. RPBE's error is mostly that of NH₃ and two alkanes, which it binds too weakly or not at all. In rev-vdW-DF2, 7 differences between them of over 0.2 eV (0.61 on average) were 25% off, and 100% had the right sign. So rev-vdW-DF2 missed our pass mark (0.2 eV and 25%, with differences under 50% off and 85% right in sign). Trends between faces are barely tested. No measured case had a halogen, a precursor or a large ligand, or was on Mo or a compound.", "A random 75 early fragments were searched again, about three times as hard and from another seed. In rev-vdW-DF2 that found a state over 0.1 eV lower (3% of a mean formation energy) in 6 of them, by at most 0.8 eV. The larger ones among them had had about 50 to 65 starts on PET-MAD, where later ones have 112."], "first_starts_that_became_something_else_on_PET-MAD": {"CHCHCHCHCC*": 1}, "formation_energy_eV": {"reaction": "6 CH4(g) → cyclo[CCCHCHCHCH]* + 10 H2(g)", "rev-vdW-DF2": 5.69, "r²SCAN+rVV10": 6.59, "optB88-vdW": 5.64, "RPBE": 7.7, "range": "2.06 eV, 32% of their mean size (0.95 eV without RPBE)", "signs": "agree"}, "in_rev-vdW-DF2": {"bonded": "C to 1 Si and 1 Ti (×2); C to 1 Ti (×4)", "bonds_to_the_slab_Å": {"C1–Si(s)": [1.89], "C1–Ti(s)": [2.29], "C2–Si(s)": [1.89], "C2–Ti(s)": [2.22], "C3–Ti(s)": [2.37], "C5–Ti(s)": [2.44], "C7–Ti(s)": [2.43], "C9–Ti(s)": [2.41]}, "own_bonds_Å": {"C1–C2": 1.44, "C2–C3": 1.43, "C3–C5": 1.4, "C5–C7": 1.42, "C1–C9": 1.41, "C7–C9": 1.41}, "bader_charge_e": -1.82, "bader_charges_e": {"C1": -0.76, "C2": -0.8, "C3": -0.11, "C5": -0.1, "C7": -0.12, "C9": -0.1}, "work_function_eV": {"clean": 4.38, "with_it": 4.13}, "d_band_centre_of_the_bonded_atoms_when_clean_eV": 0.95, "largest_move_of_a_slab_atom_Å": 0.41, "wavenumbers_cm-1": "156 177 234 301 320 342 471 477 624 635 668 766 827 869 908 979 990 1005 1075 1132 1167 1298 1355 1374 1440 1462 3051 3061 3084 3098", "poses_and_their_eV_above_it_on_the_structures_mesh": [["C to 1 Si and 1 Ti (×2); C to 1 Ti (×4)", 0.0], ["C to 1 Si and 1 Ti (×2); C to 1 Ti (×2)", 0.08], ["C to 1 Si and 1 Ti (×2); C to 1 Ti (×4)", 0.09], ["C to 1 Si and 1 Ti (×2)", 0.21]], "structure_Å": "C1 0.00 0.00 1.40; C2 1.10 0.93 1.33; C3 2.35 0.57 1.94; H4 3.15 1.31 1.99; C5 2.54 -0.73 2.44; H6 3.51 -1.02 2.83; C7 1.48 -1.67 2.40; H8 1.65 -2.69 2.75; C9 0.20 -1.29 1.95; H10 -0.62 -2.00 1.99; Si(s) -1.30 0.52 0.13; Ti(s) 1.72 -0.83 0.14; Si(s) 0.89 1.99 -0.21"}, "run_times": ["a search for a fragment's poses with the learned potential PET-MAD (82 atoms): 798 s on 16 vCPUs (AMD EPYC).", "relaxations with a learned potential, and not DFT (82 atoms): 33 s on one shared H100.", "rev-vdW-DF2 relaxation of a slab, 5 runs (72 to 82 atoms): 31 to 303 s each on 16 vCPUs (AMD EPYC, Intel Xeon).", "rev-vdW-DF2 single point on a slab, with a search for lower electronic states, 4 runs (72 to 82 atoms): 14 to 344 s each on 16 vCPUs (AMD EPYC).", "r²SCAN+rVV10 single point on a slab, with a search for lower electronic states, 2 runs (72 to 82 atoms): 98 to 104 s each on 16 vCPUs (AMD EPYC).", "optB88-vdW single point on a slab, with a search for lower electronic states, 2 runs (72 to 82 atoms): 31 to 35 s each on 16 vCPUs (AMD EPYC).", "RPBE single point on a slab, with a search for lower electronic states, 2 runs (72 to 82 atoms): 29 to 40 s each on 16 vCPUs (AMD EPYC, Intel Xeon).", "rev-vdW-DF2 force constants of an adsorbate by finite differences in the DFT code, 2 runs (82 atoms): 293 to 598 s each on 16 vCPUs (AMD EPYC, Intel Xeon)."]}